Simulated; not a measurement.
{"formula": "RuOI2", "space_group": "Immm", "property": "band gap", "method": {"name": "HSE06, without phonons or spin–orbit coupling", "program": "dft", "known_error": "In our one test on a magnet of a 4d or 5d metal HSE06's gap was about 2 eV wider than the measured one, and in 44 magnetic insulators of 3d metals it missed by 0.7 eV on average."}, "notes": ["Whether the gap is direct is judged in the zone of the magnetic cell, which is twice as large as the crystal's primitive cell and folds its bands.", "Spin–orbit coupling, which is left out, may narrow or close this gap.", "In our tests on 207 iodides, it took 0.2 eV off the gap in the median, and up to 0.5.", "HSE06 with spin–orbit coupling isn't set up here for magnets.", "An atomic sphere holds only a third to three quarters of a 4d or 5d ion's spin.", "The remaining notes are on the crystal's structure and ground state.", "Without a U, r²SCAN+rVV10 can turn an insulating oxide or halide with moments into a metal.", "The magnetic orders were compared without spin–orbit coupling, which is strong on Ru, and can change which is lowest.", "r²SCAN+rVV10 can give a metal moments that are too large, or that the real one lacks, and can choose the wrong order."], "structure": {"cell": {"a": 3.736, "b": 4.002, "c": 13.077}, "sites": [["Ru", "2a", 0, 0, 0], ["O", "2b", 0, 0.5, 0.5], ["I", "4j", 0.5, 0, 0.3587]], "relaxed_in": "r²SCAN+rVV10", "starting_structure": "a calculated one, made by putting other elements into a structure from the Materials Project or the Crystallography Open Database and relaxing it with the learned potential PET-OMat"}, "values": {"band_gap_eV": 0.48, "gap_type": "indirect", "least_direct_gap_eV": 0.73, "band_gap_with_spin_orbit_eV": null, "sizes_of_the_largest_moments_within_atomic_spheres_μB": {"Ru": 0.89}}, "ground_state": {"method": "r²SCAN+rVV10", "program": "dft", "energy_above_hull_meV_per_atom": 52, "band_gap_eV": 0.0, "band_gap_with_spin_orbit_eV": 0.0, "magnetic_order": "antiferromagnetic"}, "notes_on_the_results": {"notes": ["The remaining notes are on the crystal's structure and ground state.", "The crystal's relaxation began in space group C2/m with 4 atoms in the primitive cell, and ended within 0.03 Å of the higher symmetry of space group Immm.", "Spin–orbit coupling takes the ground state's density of states at the Fermi level from 0.11 to 0.07 per eV per atom."]}, "run_times": {"this_property": ["HSE06 single point with band energies, 3 runs (8 atoms, 90 k-points, spin-polarised): from 47 s (bands at 15 k-points) to 56 s (bands at 10 k-points) on 16 vCPUs (AMD EPYC), summing to 2.5 min.", "PBEsol+U single point, 2 runs (8 atoms, 18 k-points, spin-polarised): 4 to 6 s each on 4 vCPUs.", "PBEsol+U search for the lowest filling of the orbitals (8 atoms, 18 k-points, spin-polarised, light settings): 24 s on 4 vCPUs (AMD EPYC).", "HSE06 single point with band energies (8 atoms, 90 k-points, bands at 10 k-points, spin-polarised): 9.5 min on 16 vCPUs (AMD EPYC).", "Together these used 3.2 vCPU-hours."]}}